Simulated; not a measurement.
{"formula": "Ag3PS4", "space_group": "Pmn2_1", "property": "point defect", "of": {"defect": "Sr on Ag's site", "site": ["Ag", "2a", 0, 0.1469, 0]}, "method": {"name": "r²SCAN supercell at one k-point, searched from several starting structures in PBEsol, corrected for its size, and set against HSE06's band edges", "program": "VASP 6.6.1, with our DFT code for the band edges and the permittivity, and pydefect 0.10.1 for the correction", "known_error": "Twenty donors' levels were 0.15 eV from measured ones on average, but the seven deeper than 0.1 eV were 0.4 off and the worst 1.4; formation energies were 0.5 eV off for Schottky and Frenkel pairs, nearly all in halides, and a like calculation of neutral oxygen vacancies was 0.8 eV off."}, "notes": ["Charges from +1 to −1 were calculated, in a supercell of 48 atoms whose images lie 9.5 Å apart. There, at one mean-value k-point, away from Γ, VASP relaxed nine defect structures with PBEsol, and then, with r²SCAN, the best at each charge that the defect held. A relaxation stops, often at its first step in the second functional, once it is predicted to gain under 4 meV more in the first or 8 meV in the second, and that gain is counted. One that runs out of steps may have up to 50 meV left. The size correction (after Kumagai and Oba) uses a static permittivity of 8.8 to 9.7 by axis. Of two sites it is on the one that is lowest at a charge of +1, by 0.38 eV in PBEsol. Its other charges were started only there, and on another site its levels may differ.", "Only the nearest neighbours are listed, so longer bonds may be left out.", "The remaining notes are on the crystal's structure and ground state.", "r²SCAN puts Cu's and Ag's filled d levels too high, so such a compound's gap is typically 0.6 to 1.1 eV too narrow, and can close."], "caution": "Some of these results are doubtful; see the notes after them.", "structure": {"cell": {"a": 7.64, "b": 6.902, "c": 6.518}, "sites": [["Ag", "2a", 0, 0.1469, 0], ["Ag", "4b", 0.2245, 0.3006, 0.4476], ["P", "2a", 0, 0.806, 0.4711], ["S", "2a", 0, 0.0776, 0.6022], ["S", "2a", 0, 0.8084, 0.157], ["S", "4b", 0.2202, 0.6577, 0.5694]], "relaxed_in": "r²SCAN", "starting_structure": "a measured one from the Crystallography Open Database"}, "values": {"stable_charges": null, "transition_levels": null, "formation_energy_with_fermi_level_at_valence_band_top_eV": null, "formation_energy_with_fermi_level_in_mid_gap_eV": null}, "ground_state": {"method": "r²SCAN", "program": "our DFT code", "energy_above_hull_meV_per_atom": 0, "magnetic_order": "none"}, "notes_on_the_results": {"notes": ["The band edges are HSE06's, by our DFT code, 2.2 eV apart. Aligned by the mean electrostatic potential, HSE06's valence-band top lies 0.50 eV below r²SCAN's, and its conduction-band bottom 0.24 eV above r²SCAN's, whose gap is 1.51 eV with the supercell's settings. Unless it is said below, a deep level stays put while those edges move, so its depth changes by that edge's shift.", "The defect's levels aren't settled, since at a charge of −1 the whole cell rearranged. Started from the same rearrangement, the perfect supercell gains nothing that matters in PBEsol, so the rearrangement is the defect's own, and reaches too far for this cell.", "The study goes on without counting those runs of the defect, so none of the numbers below is settled. That leaves no calculated state at a charge of −1, though one there may be stable. It may lie far lower, so any formation energy below may be far too high, and any charge beyond those that were calculated is a guess. As the Fermi level rises through the gap, the defect's charge goes from +1 to 0. (+1/0) lies 2.06 eV above the valence-band top and 0.18 eV below the conduction-band bottom.", "At a charge of +1, it has 5 S at 2.89 to 3.26 Å, where Ag had 4 S at 2.55 to 2.64 Å, and lies 0.3 Å off the site. At a charge of 0, with one unpaired electron and 71% of the atoms' spin on two S and one P, it has 6 S at 2.91 to 3.47 Å and 2 Ag at 3.54 Å, where Ag had 4 S at 2.55 to 2.64 Å and 2 Ag at 3.55 Å, and lies 0.5 Å off the site, and 3 S atoms have moved 0.6 to 0.7 Å off their sites.", "Formation energy, not settled: 1.35 eV with the Fermi level in mid-gap (0.23 eV at the valence-band top and 2.29 eV at the conduction-band bottom), under the conditions of growth that favour the defect most, with chemical potentials, counted from the elements at 0 K, of −4.96 eV for Sr and 0.00 eV for Ag, in equilibrium with solid Ag₇PS₆ from the Materials Project and solid Sr₂P₂S₆ from the Materials Project.", "At a charge of 0 the defect can capture a hole from the valence-band top, which frees 2.06 eV. Its luminescence isn't settled, since its levels aren't, so these numbers are only for information. The atoms then move, by 9.2 amu^½ Å in mass-weighted distance, and give 0.90 eV to phonons, so the emission peaks at 1.17 eV. Of that relaxation, 0.06 eV is the correction for the cell's size, mostly for the ions' polarisation beyond it. The motion and its forces are only those within the cell. By the forces that set off that motion, the phonons' mean energy is 24 meV, and so the Huang–Rhys factor is 37. That makes the band 0.35 eV wide at half its height in the cold, and 0.53 eV at 300 K. The two states' parabolas cross 0.38 eV up, which is the classical barrier to capture without light. Any error in HSE06's gap passes into these energies.", "At a charge of −1 at least one starting structure didn't settle, or rearranged the whole cell, and is left out.", "These further numbers aren't settled. A state at a charge of −1 isn't counted, since the whole cell rearranged. If it is counted, then by r²SCAN's own states, at +1, 0 and −1, (+1/−1) lies 0.63 eV below the conduction-band bottom. At a charge of 0 the search for a trapped electron found one that is bound by 0.29 eV, but only 24% of it lies on its leading atom. The distortion that traps the electron costs 0.91 eV, so that its light would peak at 1.04 eV."]}, "run_times": {"this_property": ["Our DFT code, r²SCAN single point (16 atoms, 36 k-points): 15 s on 4 vCPUs (AMD EPYC).", "Our DFT code, HSE06 single point (16 atoms, 36 k-points): 75 s on 16 vCPUs (AMD EPYC).", "Our DFT code, r²SCAN single point with band energies (16 atoms, 54 k-points, bands at 4 k-points): 18 s on 4 vCPUs (AMD EPYC).", "Our DFT code, r²SCAN DFPT Γ-point phonons, permittivity and Born charges with their ground state (16 atoms, 48 k-points, further k-points of its own for the field's response): 1.9 min on 16 vCPUs (AMD EPYC).", "pydefect, finite-size charge corrections, 18 runs: 2 to 3 s each on 4 vCPUs (Intel Xeon), summing to 37 s.", "Its runs, timed or not, include those on the perfect crystal, and any on an element, but not those behind its hull of competing phases."]}}